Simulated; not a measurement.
{"formula": "Ba5InTe6", "space_group": "C2/m", "property": "effective masses", "method": {"name": "r²SCAN+rVV10 without spin–orbit coupling or phonons, as the bare bands' conductivity masses, averaged over each edge's carriers at 300 K", "program": "The DFT code and BoltzTraP2 26.3.1"}, "notes": ["A carrier's mass is the harmonic mean over directions.", "The distance to the next band is the least at one k-point, among the states within 0.1 eV of the edge.", "The masses are averaged over magnetic domains.", "The moments are held in their order, which a real crystal may have lost at 300 K. Another order, even of nearly the same energy, can halve or double a heavy mass.", "The remaining notes are on the crystal's structure and ground state.", "r²SCAN+rVV10 can choose the wrong magnetic order, or give one to a crystal that really has none."], "caution": "Some of these results are doubtful; see the notes after them.", "values": {"electron_mass_mₑ": 11, "electron_masses_by_direction_mₑ": {"at 4° from c": 8.2, "at 4° from the normal to the bc plane": 12, "along b": 13}, "electron_density_of_states_mass_mₑ": 8.5, "effective_density_of_conduction_states_at_300_K_per_cm3": 6.2e+20, "distance_to_the_next_conduction_band_of_its_spin_eV": 1.08, "hole_mass_mₑ": 5.7, "hole_masses_by_direction_mₑ": {"at 7° from c": 4.9, "at 7° from the normal to the bc plane": 5.8, "along b": 6.5}, "hole_density_of_states_mass_mₑ": 6.0, "effective_density_of_valence_states_at_300_K_per_cm3": 3.7e+20, "distance_to_the_next_valence_band_of_its_spin_eV": 0.64}, "structure": {"cell": {"a": 8.466, "b": 14.666, "c": 8.469, "beta": 109.49}, "sites": [["Ba", "2a", 0, 0, 0], ["Ba", "4g", 0, 0.3312, 0], ["Ba", "4h", 0, 0.1661, 0.5], ["In", "2d", 0, 0.5, 0.5], ["Te", "4i", 0.2628, 0, 0.7423], ["Te", "8j", 0.2396, 0.3408, 0.7408]], "relaxed_in": "r²SCAN+rVV10", "starting_structure": "a calculated one from the Alexandria database"}, "ground_state": {"method": "r²SCAN+rVV10", "program": "dft", "energy_above_hull_meV_per_atom": 92, "magnetic_order": "antiferromagnetic"}, "notes_on_the_results": {"notes": ["The gap of these bands, 0.22 eV, is well under HSE06's, 0.48, so their edges may be other states than the real ones, or have other shapes.", "The magnetic cell is twice as large as the crystal's primitive cell. That folds the bands, so the next band can be the same one, brought from another wavevector.", "The remaining notes are on the crystal's structure and ground state.", "The ground state's band edges weren't searched for again with spin–orbit coupling, so its gap with that may be too wide.", "In r²SCAN+rVV10, a gap as narrow as this crystal's is often half the real one, or less."], "on_the_method": {"known_error": "We have no test on magnets or on bands as narrow as its electrons' and holes', whose masses depend strongly on the functional, and whose real carriers often hop as small polarons."}}, "run_times": {"this_property": ["r²SCAN+rVV10 single point with band energies, 6 runs (24 atoms, 96 k-points, spin-polarised): from 1.9 min (bands at 2 k-points) to 11 min (bands at 320 k-points) on 16 vCPUs, summing to 40 min.", "BoltzTraP2, band interpolation and Boltzmann transport (24 atoms, 4 bands, 506 irreducible k-points): 4 s on 4 vCPUs (AMD EPYC).", "Together these used 11 vCPU-hours."]}}